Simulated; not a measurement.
{"formula": "Zn3MnCr8Se16", "space_group": "R3m", "property": "electric field gradients and quadrupole couplings", "method": {"name": "r²SCAN", "program": "dft", "known_error": "In our tests on 74 crystals, none a known magnet or with a U, 83 quadrupole couplings lay typically 10% from the measured ones, but small ones can be far off, and in four salts with nearly degenerate d orbitals Fe's Mössbauer splittings were mostly 1.6 to 3 times too large."}, "notes": ["The gradients are for atoms at rest. Vzz is the tensor's principal value of largest size. A coupling is the size of eQVzz/h, for the isotope's tabulated quadrupole moment Q (Stone, IAEA, INDC(NDS)-0833, 2021). A site's number counts its element's sites in the structure's order.", "The gradients are those of the magnetic state, whose order, uneven filling of the orbitals or slight distortion can give a site a gradient or an asymmetry that the structure's symmetry forbids. Where it makes a site's atoms differ, the largest is given. An NQR line leaves out the hyperfine field of that order, which would split it.", "The remaining notes are on the crystal's structure and ground state.", "r²SCAN can choose the wrong magnetic order, or give one to a crystal that really has none."], "caution": "The crystal's structure or ground state is in some doubt; see the notes after the results.", "values": {"sites": {"Zn1": {"Vzz_1e21_V_per_m2": 0.021, "asymmetry": 0.0, "isotope": "67Zn", "quadrupole_coupling_size_MHz": 0.062, "highest_NQR_line_MHz": 0.019}, "Zn2": {"Vzz_1e21_V_per_m2": 0.041, "asymmetry": 0.0, "isotope": "67Zn", "quadrupole_coupling_size_MHz": 0.12, "highest_NQR_line_MHz": 0.036}, "Zn3": {"Vzz_1e21_V_per_m2": 0.0}, "Mn": {"Vzz_1e21_V_per_m2": -0.112, "asymmetry": 0.0, "Vzz_axis": "along c (towards a neighbouring Se)", "isotope": "55Mn", "quadrupole_coupling_size_MHz": 0.896, "highest_NQR_line_MHz": 0.269}, "Cr1": {"Vzz_1e21_V_per_m2": -0.94, "asymmetry": 0.0, "isotope": "53Cr", "quadrupole_coupling_size_MHz": 3.41, "highest_NQR_line_MHz": 1.71}, "Cr2": {"Vzz_1e21_V_per_m2": -0.86, "asymmetry": 0.0, "isotope": "53Cr", "quadrupole_coupling_size_MHz": 3.11, "highest_NQR_line_MHz": 1.56}, "Cr3": {"Vzz_1e21_V_per_m2": -0.91, "asymmetry": 0.25, "isotope": "53Cr", "quadrupole_coupling_size_MHz": 3.3, "highest_NQR_line_MHz": 1.67}, "Cr4": {"Vzz_1e21_V_per_m2": -0.92, "asymmetry": 0.27, "isotope": "53Cr", "quadrupole_coupling_size_MHz": 3.33, "highest_NQR_line_MHz": 1.69}, "Se1": {"Vzz_1e21_V_per_m2": 7.04, "asymmetry": 0.0}, "Se2": {"Vzz_1e21_V_per_m2": 7.27, "asymmetry": 0.0}, "Se3": {"Vzz_1e21_V_per_m2": 1.69, "asymmetry": 0.0}, "Se4": {"Vzz_1e21_V_per_m2": 7.41, "asymmetry": 0.0}, "Se5": {"Vzz_1e21_V_per_m2": 1.56, "asymmetry": 0.12}, "Se6": {"Vzz_1e21_V_per_m2": 7.28, "asymmetry": 0.03}, "Se7": {"Vzz_1e21_V_per_m2": 7.33, "asymmetry": 0.01}, "Se8": {"Vzz_1e21_V_per_m2": 7.35, "asymmetry": 0.01}}}, "structure": {"cell": {"a": 7.472, "c": 36.609}, "sites": [["Zn", "3a", 0, 0, 0], ["Zn", "3a", 0, 0, 0.1249], ["Zn", "3a", 0, 0, 0.5], ["Mn", "3a", 0, 0, 0.6252], ["Cr", "3a", 0, 0, 0.3126], ["Cr", "3a", 0, 0, 0.8124], ["Cr", "9b", 0.1664, 0.8336, 0.3963], ["Cr", "9b", 0.1668, 0.8332, 0.8954], ["Se", "3a", 0, 0, 0.1919], ["Se", "3a", 0, 0, 0.433], ["Se", "3a", 0, 0, 0.6932], ["Se", "3a", 0, 0, 0.9326], ["Se", "9b", 0.1525, 0.8475, 0.2689], ["Se", "9b", 0.1541, 0.8459, 0.7694], ["Se", "9b", 0.1793, 0.8207, 0.0226], ["Se", "9b", 0.1793, 0.8207, 0.5222]], "relaxed_in": "r²SCAN", "starting_structure": "a calculated one from the Materials Project"}, "ground_state": {"method": "r²SCAN", "program": "dft", "energy_above_hull_meV_per_atom": 0, "magnetic_order": "ferromagnetic"}, "notes_on_the_results": {"notes": ["By Löwdin's projections, Mn's d orbitals hold 5.34 electrons, and dxy + dx²−y² − (dxz + dyz)/2 − dz² is 0.00, with z along the axis of Vzz. These counts move charge from anions to cations, so they compare only between sites with like neighbours, and to about 0.03 electron. A positive imbalance makes Vzz more positive, but uneven p orbitals, which aren't counted, often outweigh it.", "At Zn3, Vzz is under 0.005 in size, and is counted as zero.", "The remaining notes are on the crystal's structure and ground state.", "Without a U, the gap in r²SCAN of a compound with moments on an open d shell can be several times too narrow."]}, "run_times": {"this_property": ["r²SCAN single point with electric field gradients (28 atoms, 98 k-points, spin-polarised): 1.9 min on 16 vCPUs (AMD EPYC).", "r²SCAN single point (28 atoms, 98 k-points, spin-polarised): 2.3 min on 16 vCPUs (AMD EPYC).", "Together these used 67 vCPU-minutes."]}}